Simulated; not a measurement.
{"formula": "EuCu(CO3)2", "space_group": "C2/c", "property": "magnetic ground state among collinear orders", "method": {"name": "r²SCAN+U (U = 3 eV on Cu)", "program": "dft", "known_error": "It can choose the wrong order, or give one to a crystal that really has none, and on three antiferromagnets of divalent Cu in our tests, r²SCAN with a U made the strongest coupling 1.3 to 1.9 times the measured one. Its competing phases and elements may have used any of our builds. Put on one zero, their energies agreed within 0.13 meV per atom in nine of ten, but about one magnetic run in fifty ended in another state."}, "notes": ["The moments are spins alone, and a site's is that within a sphere whose radius is about 0.4 of its atom's shortest bond.", "The polarisation is averaged over about 0.1 eV.", "r²SCAN can make the volume of a compound of divalent Eu 5% too small. It also binds trivalent Eu too weakly, by about 0.6 eV for each Eu atom beyond its usual error, in our test against measurement."], "caution": "Some of these results are doubtful; see the notes after them.", "structure": {"cell": {"a": 10.072, "b": 7.689, "c": 6.977, "beta": 123.62}, "sites": [["Eu", "4e", 0, 0.1897, 0.25], ["Cu", "4e", 0, 0.7025, 0.25], ["C", "8f", 0.2378, 0.4419, 0.1344], ["O", "8f", 0.1189, 0.0781, 0.6894], ["O", "8f", 0.1358, 0.3166, 0.0737], ["O", "8f", 0.2005, 0.4188, 0.5174]], "relaxed_in": "r²SCAN+U (U = 3 eV on Cu)", "starting_structure": "a guess, made by putting other elements into another crystal's structure, and relaxing or resizing it with learned potentials"}, "values": {"magnetic_order": "ferrimagnetic", "kind_of_order_is_decided_in_this_method": true, "net_moment_μB_per_formula_unit": 6.0, "magnetisation_T": 0.62, "site_moments_μB": {"Eu": 6.33, "Cu": -0.3}, "spin_polarisation_at_fermi_level_percent": 100, "whole_band_gap_of_the_insulating_spin_eV": 4.32, "list_of_orders": [{"order": "the ground state's order (spins opposed in none of the Cu–Cu pairs at 4.31 Å, none at 4.70 Å and all of the Cu–Eu pairs at 3.57 Å)", "energy_meV_per_magnetic_atom": -35}, {"order": "spins opposed in none of the Cu–Cu pairs at 4.31 Å, half at 4.70 Å and half of the Cu–Eu pairs at 3.57 Å", "energy_meV_per_magnetic_atom": -29}, {"order": "spins opposed in all of the Cu–Cu pairs at 4.31 Å, half at 4.70 Å and half of the Cu–Eu pairs at 3.57 Å", "energy_meV_per_magnetic_atom": -27}, {"order": "parallel spins", "energy_meV_per_magnetic_atom": 0}]}, "ground_state": {"method": "r²SCAN+U", "program": "dft", "energy_above_hull_meV_per_atom": 0}, "notes_on_the_results": {"notes": ["By their coarse meshes of k-points, the list's energies can be several meV off.", "The lowest calculated mixture of competing phases rests on the fitted energy of Cu, with which that metal's compounds are usually off by 0.1 eV for each of its atoms, and seldom by over 0.3. Alloys and other metal-rich compounds of Cu are left out in r²SCAN+U, and one of them might lower the mixture.", "Its Eu has a moment of about 6 μB, which marks it as trivalent, or nearly so. The real trivalent ion has no moment in its ground state, since its orbital moment, which is left out here, cancels its spin. r²SCAN+U also puts its one empty majority-spin 4f level at or just above the Fermi level, which closes any real gap or makes it far too narrow.", "This is the lowest state found from 22 collinear starts. The list's distances and energies, per Eu, are from rougher runs with fewer k-points, on the structure relaxed from parallel spins. With the two compared states relaxed and with the full k-points, this state lies 36 meV per Eu below parallel spins. The list leaves out further states, from −27 up.", "The electrons with a U may settle in several states, and this is the lowest that a search found in this cell.", "It is a half-metal, with its gap in the minority spin. r²SCAN puts europium's filled 4f states too high, which often closes a gap, and then makes its magnetic order and spin polarisation unreliable. In that functional the crystal's electrons nearly fill whole bands, so the real one may well be a semiconductor."]}}